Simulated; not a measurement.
{"property": "core-level binding energies and their shifts (XPS)", "surface": "hydroxylated monoclinic HfO₂(-111), with 2.3 terminal OH and 2.3 bridging OH per nm²", "species": "Si(nPr)Cl3 (trichloro(propyl)silane), adsorbed whole. 2 of its Cl are each bonded to 1 Hf of the surface; its Si is bonded to 1 O of the surface. It accepts 1 hydrogen bond.", "structure_from": "r²SCAN+rVV10 in our DFT code relaxed it, after a search with a learned potential. It's the lowest structure found in which the adsorbate stays whole, but the search also met a lower product of a reaction. In that functional it lies at -1.42 eV from the clean slab and the free adsorbate.", "series": ["Core levels after adsorption of Si(nPr)Cl3 on hydroxylated crystalline oxides, changing the oxide", "Core levels after adsorption of Si(nPr)Cl3 on the metals, nitrides and oxides that meet in selective deposition, changing the surface"], "slab": "The slab was cut from the bulk crystal, with 3 trilayers, of which the lowest is held. Water was split on it, at places that were sought with the learned potential PET-MAD and ranked in r²SCAN+rVV10. Its back has the same ending, which is held too. Here its cell has 19 H, 78 O, 36 Hf, Si, 3 C and 3 Cl in all, on 1.31 nm², which makes 0.76 of the added species per nm². A terminal OH can lean over to bridge two Hf at almost no change of energy, so an adsorbate can move it. On the like face of ZrO₂ every OH is bridging.", "definition": "A binding energy is the energy that takes one electron out of that atom's core shell, with the other electrons relaxed and the nuclei held, as in the main line of an X-ray photoelectron spectrum (XPS). It counts from the clean face's vacuum level, with the substrate's own lines held where they are on the clean face, as spectra are aligned in practice. A measured spectrum counts from the sample's Fermi level, and so lies several eV lower, so it's the distances between the lines here, the substrate's included, that compare with one. A shift is this line less the other, so that a positive one is a higher binding energy. Its initial-state part is the change in the depth of the shell's Kohn–Sham level without a hole, and its final-state part is the rest, which is negative where the hole is better screened. Satellites, multiplets and vibrations are left out.", "method": "Plane-wave PAW DFT in VASP 6.6.1, in r²SCAN, HSE06 and PBEsol, all on that one structure, with a cutoff of 450 eV, real-space projectors, Gaussian smearing of 0.05 eV, the Γ point, and the Coulomb kernel cut off across the vacuum. The PAW files are H, O, Hf_sv_GW, Si_GW, C and Cl_GW. Each energy is the difference of two self-consistent total energies, with and without the hole (ΔSCF). The hole is spherical and has no spin, and the rest of the core is frozen. The runs have no spin. The electron leaves the slab. Our own classical correction turns the thin slab, with a hole in every cell, into a thick solid with one hole. It treats the hole as a charge in a layered dielectric (after Komsa and Pasquarello, Phys. Rev. Lett. 110, 095505, 2013), whose permittivity is the slab's own answer to a field in r²SCAN. With a hole the bands' fillings are held, with few or no empty bands, so VASP's warnings of too few bands and of their order are expected. The energy is minimised until a step gains under 3 meV, or for at most 16 steps (twice, if those still gain over 30), in PBEsol from the ground state's orbitals, and then in each other functional from the last one's. That aims at the state which grows out of the ground state, though where the hole pulls an empty level down, electrons can drift into it. Charges are Bader's, from critic2, and count the hole's own. They're only a rough guide to a shift, since a hole makes its atom's basin swell, and the border between two atoms of one element moves easily. So a species' gain of Bader electrons overstates what the hole draws from the slab, most of all where its atom is bonded to the surface. A bond here is a distance within about 0.4 Å of the sum of two covalent radii.", "scale": "The calculation gives only differences, so each functional is made to match one measured line of each element, which no shift depends on: Si 2p3/2 at 107.1 eV in SiH4 gas (our estimate from the 107.3 eV that Ozaki et al., 2016 give for Si 2p, which we take for the doublet's centre); Cl 2p3/2 at 207.39 eV in HCl gas (as given by Beach, 1985); C 1s at 290.84 eV in CH4 gas (as given by Wang and Chong, 2025); Hf 4f7/2 at 14.2 eV from the Fermi level in hafnium (as given by the X-Ray Data Booklet), with HSE06 made to match r²SCAN on HfCl4 gas instead; O 1s at 539.9 eV in H2O gas (as given by Ozaki et al., 2016). ", "known_errors": "Our lab check was on OH, water and small molecules on oxides, half of them on TiO₂. r²SCAN missed 14 measured shifts between two lines of one element in one sample by 0.30 eV on average, or 11% of their mean size (HSE06 by 0.31 eV and PBEsol by 0.29 eV), and by 1.1 at most, and had the right sign in 14 of the 14 of 0.2 eV or more. It missed 4 distances between lines of unlike elements by 0.34 eV on average, or 0.16% (HSE06 by 0.26 eV and PBEsol by 0.53 eV), and by 0.5 at most. That met our own marks. It had no case like this one, with such a species on this sort of substrate, so these values' errors may be larger. A transition metal's own line in a compound is less sure: r²SCAN missed 6 measured shifts of Ti, Cr, Fe and Co between gases by 0.45 eV on average, or 18% (HSE06 by 0.30 eV). The scale of Hf is set in a metallic crystal, and carries over to other materials less well. On such scales r²SCAN's binding energies of gases were off from measurements by -0.1 to +0.1 eV for Sn, -1.2 to -0.3 eV for Ti, -1.1 to -0.3 eV for Cr, +0.3 to +0.4 eV for Fe and +0.2 to +0.9 eV for Co (at most 0.3%), and no other element was tested. A distance between such a line and another element's has that error too, and shifts between like compounds should be surer. On the molecules by which we chose the PAW files, r²SCAN's shifts differed on average from those of all-electron PySCF, whose whole core relaxes, by 0.18 eV for Si (7%; 6 molecules; 0.11 eV in the final-state part alone), 0.09 eV for Cl (3%; 7 molecules; 0.03 eV in the final-state part alone), 0.05 eV for C (1%; 10 molecules; 0.03 eV in the final-state part alone), 0.04 eV for Hf (2%; 3 molecules; 0.25 eV in the final-state part alone) and 0.03 eV for O (2%; 8 molecules; 0.05 eV in the final-state part alone). In tests on a few insulators and semiconductors, a line moved by 0.03 eV on average and 0.16 at most with the holes twice as far apart, at the same coverage (21 holes, in PBEsol); by 0.03 eV on average and 0.10 at most with a thicker slab (9 holes, in PBEsol); by 0.01 eV on average and 0.08 at most with a finer k-mesh (15 holes, in PBEsol); by 0.03 eV on average and 0.13 at most with a cutoff of 600 eV and exact projectors (9 holes, in r²SCAN). Between our thin slabs of one compound, the distance of the substrate's own lines from each other varies by up to about 0.4 eV (0.7 in SrTiO₃). No shift of a surface species from a free molecule was checked against measurements, and such a one also has the error of the face's vacuum level. The lines are for this coverage, and include the field of the species in the other cells. In three PBEsol tests outside metals, a quarter of the coverage moved a line by 0.14 to 0.37 eV, or 14 to 27% of the species' change to the vacuum level. A line also depends on its structure: bonds 0.02 Å shorter moved one molecule's Hf 4f by 0.22 eV.", "substrate": {"about": "Its own lines are of a hole on one atom near the clean slab's middle, which is only 5 Å under its outermost atoms, moved by their initial-state shifts to the mean of that element's atoms there.", "binding_energy_eV": {"Hf 4f7/2": {"r²SCAN": 21.33, "HSE06": 21.31, "PBEsol": 20.97}, "O 1s": {"r²SCAN": 535.2, "HSE06": 535.2, "PBEsol": 535.35}}, "standard_deviation_of_those_atoms'_levels_in_r²SCAN_eV": {"Hf": 0.05, "O": 0.21}, "electronic_permittivity_in_the_slab's_middle_in_r²SCAN": 4.5, "change_of_the_vacuum_level_from_the_clean_face's_in_r²SCAN_eV": 0.02}, "lines": [{"line": "Si 2p3/2", "atom": "Si1", "which_is": "Si in Si(nPr)Cl3, bonded to C and 3 Cl, and to O of the surface", "atoms_like_it_with_itself": 1, "bond_lengths_ang": {"C": [1.86], "Cl": [2.14, 2.24, 2.32], "surface O": [1.71]}, "height_over_the_clean_face's_outermost_heavy_atom_ang": 1.5, "binding_energy_eV": {"r²SCAN": 107.99, "HSE06": 108.12, "PBEsol": 107.79}, "shifts": [{"from": "free Si(nPr)Cl3's Si bonded to C and 3 Cl", "eV": {"r²SCAN": -0.91, "HSE06": -0.86, "PBEsol": -0.97}, "initial-state_part_in_r²SCAN_eV": 0.23, "final-state_part_in_r²SCAN_eV": -1.14}], "in_r²SCAN": {"bader_charge_without_and_with_the_hole_e": [2.85, 2.1], "species'_gain_of_bader_electrons_with_the_hole": 0.27, "correction_for_the_hole's_images_already_included_eV": 2.85}}, {"line": "Cl 2p3/2", "atom": "Cl2", "which_is": "Cl in Si(nPr)Cl3, bonded to Si, and to Hf of the surface", "atoms_like_it_with_itself": 1, "bond_lengths_ang": {"Si": [2.32], "surface Hf": [2.68]}, "height_over_the_clean_face's_outermost_heavy_atom_ang": 0.8, "binding_energy_eV": {"r²SCAN": 203.91, "HSE06": 203.91, "PBEsol": 203.92}, "shifts": [{"from": "free Si(nPr)Cl3's Cl bonded to Si", "eV": {"r²SCAN": -2.24, "HSE06": -2.24, "PBEsol": -2.21}, "initial-state_part_in_r²SCAN_eV": -0.76, "final-state_part_in_r²SCAN_eV": -1.48}], "in_r²SCAN": {"bader_charge_without_and_with_the_hole_e": [-0.73, -0.01], "species'_gain_of_bader_electrons_with_the_hole": 0.16, "correction_for_the_hole's_images_already_included_eV": 2.73}}, {"line": "Cl 2p3/2", "atom": "Cl3", "which_is": "Cl in Si(nPr)Cl3, bonded to Si, and to Hf of the surface", "atoms_like_it_with_itself": 1, "bond_lengths_ang": {"Si": [2.14], "surface Hf": [2.99]}, "height_over_the_clean_face's_outermost_heavy_atom_ang": 1.3, "binding_energy_eV": {"r²SCAN": 204.91, "HSE06": 204.93, "PBEsol": 204.85}, "shifts": [{"from": "free Si(nPr)Cl3's Cl bonded to Si", "eV": {"r²SCAN": -1.24, "HSE06": -1.22, "PBEsol": -1.28}, "initial-state_part_in_r²SCAN_eV": 0.13, "final-state_part_in_r²SCAN_eV": -1.37}], "in_r²SCAN": {"bader_charge_without_and_with_the_hole_e": [-0.74, -0.02], "species'_gain_of_bader_electrons_with_the_hole": 0.14, "correction_for_the_hole's_images_already_included_eV": 2.79}}, {"line": "C 1s", "atom": "C4", "which_is": "C in Si(nPr)Cl3, bonded to 2 H, C and Si", "atoms_like_it_with_itself": 1, "bond_lengths_ang": {"H": [1.09, 1.09], "C": [1.54], "Si": [1.86]}, "height_over_the_clean_face's_outermost_heavy_atom_ang": 3.2, "binding_energy_eV": {"r²SCAN": 289.33, "HSE06": 289.4, "PBEsol": 289.4}, "shifts": [{"from": "free Si(nPr)Cl3's C bonded to 2 H, C and Si", "eV": {"r²SCAN": -1.28, "HSE06": -1.26, "PBEsol": -1.29}, "initial-state_part_in_r²SCAN_eV": -0.32, "final-state_part_in_r²SCAN_eV": -0.96}], "in_r²SCAN": {"bader_charge_without_and_with_the_hole_e": [-0.7, -1.37], "species'_gain_of_bader_electrons_with_the_hole": 0.12, "correction_for_the_hole's_images_already_included_eV": 3.03}}, {"line": "Cl 2p3/2", "atom": "Cl5", "which_is": "Cl in Si(nPr)Cl3, bonded to Si", "atoms_like_it_with_itself": 1, "bond_lengths_ang": {"Si": [2.24]}, "hydrogen_bonds": ["accepted from O, 2.24 Å from the H"], "height_over_the_clean_face's_outermost_heavy_atom_ang": 2.0, "binding_energy_eV": {"r²SCAN": 204.04, "HSE06": 204.04, "PBEsol": 204.05}, "shifts": [{"from": "free Si(nPr)Cl3's Cl bonded to Si", "eV": {"r²SCAN": -2.11, "HSE06": -2.1, "PBEsol": -2.07}, "initial-state_part_in_r²SCAN_eV": -0.89, "final-state_part_in_r²SCAN_eV": -1.22}], "in_r²SCAN": {"bader_charge_without_and_with_the_hole_e": [-0.76, 0.01], "species'_gain_of_bader_electrons_with_the_hole": 0.13, "correction_for_the_hole's_images_already_included_eV": 2.88}}, {"line": "C 1s", "atom": "C6", "which_is": "C in Si(nPr)Cl3, bonded to 2 H and 2 C", "atoms_like_it_with_itself": 1, "bond_lengths_ang": {"H": [1.09, 1.1], "C": [1.52, 1.54]}, "height_over_the_clean_face's_outermost_heavy_atom_ang": 3.1, "binding_energy_eV": {"r²SCAN": 290.02, "HSE06": 290.06, "PBEsol": 290.04}, "shifts": [{"from": "free Si(nPr)Cl3's C bonded to 2 H and 2 C", "eV": {"r²SCAN": -0.99, "HSE06": -0.98, "PBEsol": -1.02}, "initial-state_part_in_r²SCAN_eV": -0.12, "final-state_part_in_r²SCAN_eV": -0.87}], "in_r²SCAN": {"bader_charge_without_and_with_the_hole_e": [0.07, -1.04], "species'_gain_of_bader_electrons_with_the_hole": 0.09, "correction_for_the_hole's_images_already_included_eV": 3.08}}, {"line": "C 1s", "atom": "C7", "which_is": "C in Si(nPr)Cl3, bonded to 3 H and C", "atoms_like_it_with_itself": 1, "bond_lengths_ang": {"H": [1.09, 1.09, 1.09], "C": [1.52]}, "height_over_the_clean_face's_outermost_heavy_atom_ang": 4.4, "binding_energy_eV": {"r²SCAN": 289.92, "HSE06": 289.95, "PBEsol": 289.92}, "shifts": [{"from": "free Si(nPr)Cl3's C bonded to 3 H and C", "eV": {"r²SCAN": -0.86, "HSE06": -0.85, "PBEsol": -0.89}, "initial-state_part_in_r²SCAN_eV": -0.17, "final-state_part_in_r²SCAN_eV": -0.69}], "in_r²SCAN": {"bader_charge_without_and_with_the_hole_e": [0.04, -1.08], "species'_gain_of_bader_electrons_with_the_hole": 0.08, "correction_for_the_hole's_images_already_included_eV": 3.25}}, {"line": "Hf 4f7/2", "atom": "Hf8", "which_is": "surface Hf bonded to 6 O, and to Cl of the species", "atoms_like_it_with_itself": 2, "bond_lengths_ang": {"O": [2.04, 2.11, 2.12, 2.14, 2.17, 2.26], "species Cl": [2.68]}, "height_over_the_clean_face's_outermost_heavy_atom_ang": -1.8, "binding_energy_eV": {"r²SCAN": 21.39, "HSE06": 21.38, "PBEsol": 21.02}, "shifts": [{"from": "the substrate's own line", "eV": {"r²SCAN": 0.06, "HSE06": 0.07, "PBEsol": 0.04}, "initial-state_part_in_r²SCAN_eV": 0.05, "final-state_part_in_r²SCAN_eV": 0.01}], "in_r²SCAN": {"bader_charge_without_and_with_the_hole_e": [2.64, 2.77], "range_of_the_like_atoms'_initial-state_shifts_from_this_one_eV": [0.0, 0.24], "correction_for_the_hole's_images_already_included_eV": 2.42}}, {"line": "O 1s", "atom": "O9", "which_is": "surface O bonded to H and Hf, and to Si of the species", "atoms_like_it_with_itself": 1, "bond_lengths_ang": {"H": [0.98], "Hf": [2.3], "species Si": [1.71]}, "height_over_the_clean_face's_outermost_heavy_atom_ang": 0.2, "binding_energy_eV": {"r²SCAN": 538.15, "HSE06": 538.15, "PBEsol": 538.06}, "shifts": [{"from": "the substrate's own line", "eV": {"r²SCAN": 2.95, "HSE06": 2.95, "PBEsol": 2.72}, "initial-state_part_in_r²SCAN_eV": 1.79, "final-state_part_in_r²SCAN_eV": 1.16}], "in_r²SCAN": {"bader_charge_without_and_with_the_hole_e": [-1.45, -0.92], "correction_for_the_hole's_images_already_included_eV": 2.68}}], "agreement_of_the_functionals": {"shifts_whose_sign_they_agree_on": 8, "shifts_whose_sign_they_disagree_on": 0, "other_shifts_within_0.1_eV_of_zero_in_one_or_more": 1, "their_mean_span": "0.07 eV, or 5% of the shifts' mean size"}, "clean_face's_top_atoms'_binding_energies_in_r²SCAN_eV": ["O bonded to H and Hf, 0.0 Å deep: 535.96", "Hf bonded to 7 O, 1.9 Å deep: 21.28", "Hf bonded to 7 O, 2.2 Å deep: 21.59", "O bonded to H and 2 Hf, 0.6 Å deep: 536.22", "O bonded to 3 Hf, 1.3 Å deep: 534.75", "O bonded to 3 Hf, 1.2 Å deep: 535.15", "Hf bonded to 6 O, 1.9 Å deep: 21.52", "O bonded to 4 Hf, 2.8 Å deep: 535.51", "O bonded to 3 Hf, 2.0 Å deep: 534.75", "O bonded to 3 Hf, 1.7 Å deep: 535.11", "O bonded to 3 Hf, 3.2 Å deep: 535.19"], "structure": {"about": "In Å, with z along the outward normal. The atoms with lines are numbered, and the rest of the species and the slab's nearest atoms follow.", "cell_ang": [[11.87, 0.0, 0.0], [-4.945, 11.033, 0.0], [0.0, 0.0, 26.0]], "atoms": ["Si1 0.00 0.00 0.00", "Cl2 -1.23 1.83 -0.74", "Cl3 -1.78 -1.17 -0.19", "C4 0.28 0.83 1.64", "Cl5 1.22 -1.82 0.46", "C6 1.50 1.77 1.57", "C7 1.73 2.49 2.89", "Hf8 -1.83 1.68 -3.34", "O9 1.09 0.33 -1.28", "H 1.90 1.78 3.70", "H 0.87 3.10 3.15", "H 2.61 3.15 2.83", "H 1.35 2.50 0.77", "H 2.39 1.19 1.31", "H -0.61 1.41 1.91", "H 0.44 0.07 2.40", "H 1.94 -0.10 -1.10", "O -1.76 1.40 -5.36", "O -3.07 0.08 -2.73", "O 0.21 2.25 -3.43", "O -2.25 3.73 -2.91", "O -0.66 -0.15 -3.34", "H 0.12 -2.63 -1.31", "O -3.89 2.10 -4.15", "Hf 1.28 0.42 -3.56", "O 3.25 0.02 -2.77", "O -0.21 -2.64 -2.22", "Hf -1.95 -1.76 -3.12", "H -3.80 3.37 -0.98", "Hf -3.53 2.23 -6.24", "Hf -4.84 0.12 -3.74", "Hf -4.31 4.05 -3.46", "O 1.74 -1.56 -4.18"]}, "run_times": ["the ground state of a slab in VASP, in PBEsol and then r²SCAN and then HSE06, with its answer to a field (140 atoms): 3,706 s on 16 vCPUs (AMD EPYC).", "a core hole of a slab in VASP, in PBEsol and then r²SCAN and then HSE06, 9 runs (140 atoms): 1,973 to 3,894 s each on 16 vCPUs (AMD EPYC, Intel Xeon)."]}